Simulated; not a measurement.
{"formula": "Cs2LiGaF6", "space_group": "P-3m1", "property": "dielectric response", "method": {"name": "r²SCAN perturbation theory, at 0 K", "program": "dft", "known_error": "In our tests against measurements, in r²SCAN, electronic permittivities of main-group and closed-shell compounds were typically 4% too high (65 crystals), and static ones under 20 were 4% off (85, mostly measured at room temperature)."}, "notes": ["The indices and the reflectance, at normal incidence, hold well below the gap and above the vibrations, and the polarisability is by Clausius and Mossotti's relation. A single permittivity is a mean over directions, and the single index and the reflectance follow from the mean electronic permittivity. The principal indices are listed lowest first, and the birefringence is their spread.", "Tensors have x along a and y in the plane of a and b, and a Born tensor is that of the atom at its site's listed position, with a row for each direction of the field.", "The listed frequencies are harmonic, at Γ and transverse, with each degenerate set given once. Stability away from Γ wasn't calculated.", "The remaining notes are on the crystal's structure and ground state.", "The gap of a halide in r²SCAN is typically 25 to 35% too narrow, by our tests."], "structure": {"cell": {"a": 6.231, "c": 5.047}, "sites": [["Cs", "2d", "1/3", "2/3", 0.2276], ["Li", "1a", 0, 0, 0], ["Ga", "1b", 0, 0, 0.5], ["F", "6i", 0.1388, 0.8612, 0.731]], "relaxed_in": "r²SCAN", "starting_structure": "a measured one from the Crystallography Open Database"}, "values": {"static_permittivity": 7.62, "electronic_permittivity": 2.18, "ionic_permittivity": 5.44, "refractive_index": 1.48, "principal_refractive_indices": [1.471, 1.477, 1.477], "birefringence": 0.006, "reflectance_below_the_gap": 0.037, "electronic_polarisability_Å3_per_formula_unit": 11.4, "static_permittivity_tensor": [[6.23, 0, 0], [0, 6.23, 0], [0, 0, 10.4]], "electronic_permittivity_tensor": [[2.18, 0, 0], [0, 2.18, 0], [0, 0, 2.16]], "born_charges_e": [{"site": "Cs", "mean": 1.34, "tensor": [[1.4, 0, 0], [0, 1.4, 0], [0, 0, 1.23]]}, {"site": "Li", "mean": 1.03, "tensor": [[0.92, 0, 0], [0, 0.92, 0], [0, 0, 1.25]]}, {"site": "Ga", "mean": 2.85, "tensor": [[2.81, 0, 0], [0, 2.81, 0], [0, 0, 2.94]]}, {"site": "F", "mean": -1.09, "tensor": [[-1.14, 0.09, -0.18], [0.09, -1.04, 0.11], [-0.16, 0.09, -1.11]]}], "infrared_active_frequencies_cm-1": [49, 93, 203, 226, 277, 325, 474, 477, 570], "permittivity_that_each_adds": [2.13, 1.99, 0.07, 0.0, 0.46, 0.34, 0.15, 0.31, 0.0], "other_optical_frequencies_cm-1": [47, 72, 103, 124, 173, 267, 315, 370, 520], "highest_polar_longitudinal_frequency_cm-1": 573}, "ground_state": {"method": "r²SCAN", "program": "dft", "energy_above_hull_meV_per_atom": 0, "magnetic_order": "none"}, "notes_on_the_results": {"notes": ["Of the 5.44 that the ions add to the mean permittivity, 2.13 comes from the vibration at 49 cm⁻¹ (kinetic energy 42% Cs, 34% F and 22% Ga), 1.99 from that at 93 cm⁻¹ (41% Cs, 35% F and 24% Ga) and 0.46 from that at 277 cm⁻¹ (58% F and 35% Ga). The polar vibrations' mean frequency, weighted by what each adds and taken over inverse squares, is 69 cm⁻¹.", "The lowest optical vibration's kinetic energy is 100% Cs, and the highest one's 68% Li and 22% Ga.", "The structure's symmetry forbids piezoelectricity."]}, "run_times": {"this_property": ["r²SCAN DFPT Γ-point phonons, permittivity and Born charges with their ground state (10 atoms, 80 k-points, further k-points of its own for the field's response): 18 s on 16 vCPUs (AMD EPYC)."]}}